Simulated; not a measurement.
{"material": "P4₂/mnm RuO₂(100) on Fm-3m HfC(100)", "family": "joints between two conductors", "design": {"substrate": "HfC", "film": "RuO2", "fit": 1}, "method": "One abrupt interface between two stoichiometric slabs in vacuum, at 0 K, with the film strained to the substrate. Indices are on the axes of each space group's standard setting. Each crystal was relaxed beforehand in r²SCAN+rVV10 in VASP. The learned potential PET-MAD ranked its faces and endings, and with D3 chose the arrangement, and but for magnetic metals and some other magnets set the film's thinning and inner displacements and each slab's far face, which DFT holds as they are. r²SCAN+rVV10 in our DFT code (PAW, 480 eV, dipole correction) relaxed up to 6 Å on each side of the interface, and the same atoms of each slab alone, for up to three pairs of endings. The values are those of the pair with the highest work of separation less the cost of its two cuts, which is the potential's less what the bare slabs gain in DFT.", "check_against_measurements": {"summary": "The works were compared with published values for 30 pairs. The 6 pairs of solid elements, whose values rest on estimated surface energies, were 0.27 J/m² off (root mean square), but the 24 of a metal on a carbide, nitride or boride, mostly measured as liquid drops and then raised by 28% (the median by which the solid metals' calculated surface energies exceed their liquids' measured surface tensions), were 1.3 J/m² too high on average, and their differences hardly beat predicting none (1.15 against 1.26 J/m²). The work functions of 41 faces, nearly all of elements, were 0.31 eV off, and 0.11 eV too low on average. Works between other compounds, and the distance, are unchecked. About a fifth of the library was added after this comparison: most of its magnets, ordered alloys and semimetals, every crystal of over 24 atoms, and those with Pr, Nd or a noble gas.", "properties": {"work of separation": {"bar": "missed, with an error in a change of 1.18 J/m², against a bar of 0.45 and 1.44 for predicting no change", "least_change_taken_as_resolved": "1.45 J/m²"}, "contact potential": {"bar": "missed, with an error in a change of 0.41 eV, against a bar of 0.30 and 0.82 for predicting no change", "least_change_taken_as_resolved": "0.45 eV"}}}, "warnings": ["Nothing tests how far the two crystals would react in time, or whether this interface could be grown. Other faces, endings or oxygen contents can give very different values."], "substrate": {"formula": "HfC", "space_group": "Fm-3m", "lattice_lengths_A": [4.632, 4.632, 4.632], "face": "(100)", "cells_in_the_ending": 1, "outer_planes_before_relaxing": "HfC, HfC at 2.3 Å", "on_the_relaxed_bare_face": "each element's outermost atom lies at a depth of 0.0 Å for C and 0.1 Å for Hf", "bare_work_function_eV": 4.25}, "film": {"formula": "RuO2", "space_group": "P4_2/mnm", "lattice_lengths_A": [4.469, 4.469, 3.11], "face": "(100)", "cells_in_the_ending": 1, "outer_planes_before_relaxing": "O, Ru at 0.9 Å, O at 1.7 Å, O at 2.2 Å", "on_the_relaxed_bare_face": "each element's outermost atom lies at a depth of 0.0 Å for O and 1.0 Å for Ru", "note": "The lattice lengths are the unstrained crystal's, and the bare levels the strained film's.", "bare_work_function_eV": 5.78}, "fit": "3 cells of RuO₂(100) on 4 of HfC(100), with [010] along [001], in 42.9 Å² and 94 atoms; the film is strained by +3.7% and −0.7% in the plane and −2.5% along its normal", "values": {"work_of_separation_J_per_m2": 1.86, "shortest_distance_across_A": 1.46, "contact_potential_eV": 1.53}, "standard_errors": {}, "definitions": {"work_of_separation_J_per_m2": "The energy to part the interface into two relaxed slabs, with the film still strained.", "shortest_distance_across_A": "The shortest distance between an atom of the substrate and one of the film.", "contact_potential_eV": "The film's work function less the substrate's, on the bare faces that join."}, "search": ["the learned potential PET-MAD, with D3's dispersion, relaxed 32 placings, and has a work of separation of 1.92 J/m² for this one", "HfC ends, before relaxing and in one cell of its face, in HfC, HfC at 2.3 Å", "RuO₂ ends, before relaxing and in one cell of its face, in O, Ru at 0.9 Å, O at 1.7 Å, O at 2.2 Å"], "other_endings": [], "bonding": "shortest distance across 1.46 Å (O–C, the film's atom first); contacts within 1.17 times their covalent radii and 0.7 Å of both atoms' shortest: O–C 2.3 per nm² at 1.46 Å, O–Hf 11.7 per nm² at 2.04–2.59 Å, Ru–C 4.7 per nm² at 2.26–2.28 Å, Ru–Hf 7.0 per nm² at 2.68–2.81 Å", "structure": {"cell_A": [[3.275, 3.275, 0.0], [-6.551, 6.551, 0.0], [0.0, 0.0, 38.4]], "symbols": "Hf C Hf C Hf C Hf C Hf C Hf C Hf C Hf C Hf C Hf C Hf C Hf C Hf C Hf C Hf C Hf C Hf C Hf C Hf C Hf C O Ru O O Ru O O Ru O O Ru O O Ru O O Ru O O Ru O O Ru O O Ru O O Ru O O Ru O O Ru O O Ru O O Ru O O Ru O O Ru O O Ru O O Ru O", "substrate_atoms": 40, "positions_from_the_learned_potential_A": [[-0.0, 6.55, 7.57], [-1.64, 4.91, 7.49], [-1.64, 4.91, 9.83], [-0.0, 6.55, 9.78], [-3.28, 3.28, 12.11], [-1.64, 4.91, 12.11], [-1.65, 4.91, 14.42], [-3.28, 3.28, 14.43], [0.06, 6.43, 16.76], [-1.65, 5.0, 16.75], [-3.28, 6.55, 7.57], [-1.64, 8.19, 7.49], [-4.91, 4.91, 9.83], [-3.28, 6.55, 9.78], [-3.28, 6.55, 12.11], [-4.91, 4.91, 12.11], [-4.87, 4.96, 14.43], [-3.24, 6.58, 14.41], [-3.21, 6.61, 16.62], [-4.86, 4.96, 16.75], [3.27, 3.28, 7.57], [-4.91, 8.19, 7.49], [1.64, 1.64, 9.83], [-3.28, 9.82, 9.78], [0.0, 0.0, 12.11], [-4.91, 8.19, 12.11], [-4.92, 8.18, 14.42], [-6.54, 6.55, 14.42], [3.16, 3.33, 16.76], [-4.83, 8.17, 16.76], [-0.0, 3.28, 7.57], [1.64, 4.91, 7.49], [-1.64, 1.64, 9.83], [-0.0, 3.27, 9.78], [-0.0, 3.28, 12.11], [-1.64, 1.64, 12.11], [1.61, 4.89, 14.36], [-0.04, 3.23, 14.41], [-0.09, 3.19, 16.65], [1.48, 4.75, 16.52], [-3.46, 8.51, 30.91], [2.38, 3.43, 29.95], [-5.65, 6.31, 29.1], [1.41, 2.46, 28.67], [-4.65, 7.31, 27.76], [0.19, 1.24, 26.88], [-3.63, 8.34, 26.46], [2.44, 3.49, 25.58], [-5.68, 6.29, 24.7], [1.42, 2.47, 24.28], [-4.65, 7.3, 23.39], [0.19, 1.23, 22.56], [-3.62, 8.28, 22.04], [2.5, 3.48, 21.25], [-5.56, 6.37, 20.37], [1.52, 2.53, 19.84], [-4.7, 7.38, 18.88], [-0.07, 1.15, 18.47], [0.91, 4.14, 30.91], [0.2, 5.62, 29.95], [-1.29, 1.94, 29.1], [-0.77, 4.64, 28.67], [-0.29, 2.95, 27.76], [-1.99, 3.42, 26.88], [0.74, 3.97, 26.46], [0.26, 5.67, 25.58], [-1.32, 1.92, 24.7], [-0.77, 4.65, 24.28], [-0.29, 2.95, 23.41], [-2.01, 3.43, 22.56], [0.72, 3.95, 22.09], [0.24, 5.73, 21.25], [-1.35, 1.89, 20.5], [-0.7, 4.76, 19.82], [-0.3, 2.92, 19.37], [-2.03, 3.18, 18.43], [-1.27, 6.33, 30.91], [-1.98, 7.8, 29.95], [-3.47, 4.13, 29.1], [-2.96, 6.83, 28.67], [-2.47, 5.13, 27.76], [-4.18, 5.61, 26.88], [-1.45, 6.15, 26.46], [-1.93, 7.85, 25.58], [-3.5, 4.11, 24.7], [-2.95, 6.84, 24.28], [-2.49, 5.14, 23.39], [-4.2, 5.58, 22.52], [-1.51, 6.16, 22.04], [-1.91, 7.87, 21.1], [-3.42, 4.22, 20.35], [-2.86, 6.93, 19.59], [-2.4, 5.09, 18.86], [-4.36, 5.43, 18.01]], "relaxed_positions_A": [[-0.0, 6.55, 7.57], [-1.64, 4.91, 7.49], [-1.64, 4.91, 9.83], [-0.0, 6.55, 9.78], [-3.28, 3.28, 12.11], [-1.64, 4.91, 12.11], [-1.65, 4.91, 14.43], [-3.28, 3.28, 14.42], [0.04, 6.46, 16.77], [-1.64, 5.03, 16.73], [-3.28, 6.55, 7.57], [-1.64, 8.19, 7.49], [-4.91, 4.91, 9.83], [-3.28, 6.55, 9.78], [-3.28, 6.55, 12.11], [-4.91, 4.91, 12.11], [-4.88, 4.94, 14.43], [-3.25, 6.57, 14.4], [-3.22, 6.6, 16.65], [-4.89, 4.93, 16.75], [3.27, 3.28, 7.57], [-4.91, 8.19, 7.49], [1.64, 1.64, 9.83], [-3.28, 9.82, 9.78], [0.0, 0.0, 12.11], [-4.91, 8.19, 12.11], [-4.92, 8.17, 14.43], [-6.54, 6.55, 14.42], [3.19, 3.31, 16.78], [-4.81, 8.18, 16.74], [-0.0, 3.28, 7.57], [1.64, 4.91, 7.49], [-1.64, 1.64, 9.83], [-0.0, 3.27, 9.78], [0.0, 3.28, 12.11], [-1.64, 1.64, 12.11], [1.62, 4.89, 14.39], [-0.04, 3.24, 14.42], [-0.11, 3.17, 16.71], [1.45, 4.72, 16.52], [-3.42, 8.55, 30.88], [2.42, 3.47, 29.92], [-5.62, 6.35, 29.07], [1.45, 2.5, 28.64], [-4.62, 7.35, 27.73], [0.23, 1.28, 26.85], [-3.59, 8.37, 26.43], [2.48, 3.52, 25.55], [-5.65, 6.33, 24.67], [1.45, 2.5, 24.25], [-4.61, 7.34, 23.37], [0.23, 1.27, 22.53], [-3.58, 8.32, 22.04], [2.52, 3.52, 21.25], [-5.57, 6.37, 20.33], [1.56, 2.56, 19.86], [-4.69, 7.42, 18.89], [-0.07, 1.24, 18.43], [0.95, 4.18, 30.88], [0.24, 5.65, 29.92], [-1.25, 1.98, 29.07], [-0.73, 4.68, 28.64], [-0.25, 2.98, 27.73], [-1.96, 3.46, 26.85], [0.78, 4.0, 26.43], [0.3, 5.71, 25.55], [-1.28, 1.96, 24.67], [-0.73, 4.69, 24.25], [-0.25, 2.98, 23.39], [-1.97, 3.47, 22.53], [0.76, 3.99, 22.1], [0.28, 5.76, 21.24], [-1.31, 1.93, 20.5], [-0.67, 4.8, 19.83], [-0.25, 2.98, 19.38], [-1.95, 3.19, 18.38], [-1.24, 6.36, 30.88], [-1.94, 7.84, 29.92], [-3.43, 4.16, 29.07], [-2.92, 6.86, 28.64], [-2.43, 5.17, 27.73], [-4.14, 5.64, 26.85], [-1.41, 6.19, 26.43], [-1.89, 7.89, 25.55], [-3.46, 4.14, 24.67], [-2.91, 6.87, 24.25], [-2.45, 5.17, 23.37], [-4.17, 5.62, 22.47], [-1.46, 6.2, 22.04], [-1.89, 7.9, 21.09], [-3.41, 4.21, 20.32], [-2.83, 6.96, 19.59], [-2.37, 5.11, 18.87], [-4.36, 5.44, 18.02]], "largest_force_eV_per_A": 0.045}, "run_times": ["structure search with the learned potential PET-MAD and D3 (94 atoms): 143 s on 16 vCPUs (AMD EPYC).", "r²SCAN+rVV10 relaxation of a slab in our DFT code, 3 runs (40 to 94 atoms): 26 to 243 s each on 16 vCPUs (AMD EPYC).", "r²SCAN+rVV10 single point of a slab in our DFT code, 3 runs (40 to 94 atoms): 25 to 276 s each on 16 vCPUs (AMD EPYC)."]}